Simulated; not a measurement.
{"formula": "Cs2Li2PaS4", "space_group": "C2/m", "property": "relaxed structure and formation energy", "method": {"name": "r²SCAN+rVV10", "program": "dft", "known_error": "On compounds of Pa to Cm in our tests, with or without rVV10, it missed over 50 measured formation enthalpies by 0.07 to 0.08 eV per atom and 147 volumes by 2.2% on average. Its competing phases and elements may have used any of our builds. Put on one zero, their energies agreed within 0.13 meV per atom in nine of ten, but about one magnetic run in fifty ended in another state."}, "notes": ["A learned potential took the relaxation's first steps, and DFT finished it. No distortion of lower symmetry was looked for, except any that an order of spins or orbitals brings, so the crystal may be unstable against one.", "The values with spin–orbit coupling rest on a further run, with no atom moved and the spins started along c. All the others leave it out. With Pa to Cm we haven't tested the coupling's effect on the formation energy against measurement, and it can differ much between functionals and between programs.", "The hull is built from a list of measured and predicted phases of these elements, in the same method. Most of those were relaxed by a learned potential and then loosely by DFT, which in a few left the potential's cell as it was.", "In our tests the cohesive energies of Th to Cm missed by up to 1 eV per atom.", "A label such as S1 counts that element's sites, in the structure's order.", "The formation energy is relative to bcc Cs, bcc Li, tetragonal Pa and orthorhombic S₈.", "Our list of phases has no other structure of this formula, so none was compared.", "Few compounds of Pa have been made, so a missing competing phase is likelier than usual.", "A partly filled 5f shell has several states in r²SCAN, and a calculation can end in one that is up to 0.1 eV per atom above the lowest, with another gap and another ranking of the magnetic orders.", "The moments on protactinium are the spins alone, without the orbital moment, which opposes the spin and is usually as large or larger. The real moments on protactinium, and their order, may be quite different, or they may vanish.", "Protactinium has no stable isotope, so this crystal is radioactive.", "Its gap is called direct or indirect in the zone of the magnetic cell, which is twice as large as the crystal's primitive cell and folds its bands. r²SCAN puts the filled 5f levels of protactinium too high and the empty ones too low, so the real gap may be much wider than r²SCAN's.", "With spin–orbit coupling a gap in r²SCAN+rVV10 is usually too narrow, so it needn't be nearer the real one than the gap without.", "r²SCAN+rVV10 can choose the wrong magnetic order, or give one to a crystal that really has none."], "values": {"formation_energy_eV_per_atom": -1.723, "energy_above_hull_meV_per_atom": 0, "cohesive_energy_eV_per_atom": 4.39, "band_gap_eV": 0.78, "gap_is_direct": true, "least_direct_gap_eV": 0.78, "density_g_per_cm3": 4.49, "volume_Å3_per_atom": 26.27, "magnetic_order": "antiferromagnetic", "kind_of_order_is_decided_in_this_method": true, "net_moment_μB_per_formula_unit": 0.0, "formation_energy_with_spin_orbit_eV_per_atom": -1.722, "band_gap_with_spin_orbit_eV": 0.63, "dimensions_of_bonding": 3, "is_polar": false, "nearest_neighbours_Å": {"Li–S": 2.42, "Pa–S": 2.73, "Cs–S": 3.53}, "neighbours": {"Cs": "7 S at 3.53 to 3.66 Å", "Li": "4 S (2 at 2.42, 1 at 2.47 and 1 at 2.48 Å) [LiS₄ tetrahedron, angles 103 to 119°]", "Pa": "6 S (2 at 2.73 and 4 at 2.78 Å) [PaS₆ octahedron, angles 83 to 97°]", "S1": "3 Li (2 at 2.42 and 1 at 2.48 Å), 1 Pa at 2.73 Å and 3 Cs (2 at 3.53 and 1 at 3.61 Å)", "S2": "1 Li at 2.47 Å, 2 Pa at 2.78 Å and 4 Cs (2 at 3.58 and 2 at 3.66 Å)"}, "shortest_distances_of_other_pairs_Å": {"Li–Li": 2.9, "Li–Pa": 3.48, "Cs–Li": 3.72}, "lowest_mixture_of_other_formulas": [{"formula": "CsLiPaS3", "space_group": "Cmcm", "share_of_atoms": 0.667, "formation_energy_eV_per_atom": -1.804, "structure_is_from": "OQMD"}, {"formula": "CsLiS", "space_group": "P4/nmm", "share_of_atoms": 0.333, "formation_energy_eV_per_atom": -1.418, "structure_is_by_analogy": true}], "energy_above_that_mixture_meV_per_atom": -48}, "structure": {"cell": {"a": 15.098, "b": 4.176, "c": 7.917, "beta": 108.68}, "sites": [["Cs", "4i", 0.1409, 0, 0.563], ["Li", "4i", 0.3185, 0, 0.0141], ["Pa", "2a", 0, 0, 0], ["S", "4i", 0.1901, 0, 0.1455], ["S", "4i", 0.4813, 0, 0.2182]], "relaxed_in": "r²SCAN+rVV10", "before_relaxation": {"source": "a calculated one from the Alexandria database", "space_group": "C2/m", "cell": {"a": 15.241, "b": 4.19, "c": 8.051, "beta": 108.89}, "sites": [["Cs", "4i", 0.14, 0, 0.5657], ["Li", "4i", 0.3195, 0, 0.0145], ["Pa", "2a", 0, 0, 0], ["S", "4i", 0.189, 0, 0.1442], ["S", "4i", 0.4818, 0, 0.214]]}}, "notes_on_the_results": {"notes": ["Through its 4 S, Li shares edges with 2 Li and 2 Pa, and corners with 2 Li (Li–S–Li 119°) and 1 Pa. Through its 6 S, Pa shares edges with 4 Li and 2 Pa, and corners with 2 Li. That count leaves out Cs.", "The relaxed crystal is itself among the listed phases, one from Alexandria."]}, "run_times": {"relaxation_and_ground_state": ["The learned potential PET-MAD, first guess at the structure, which DFT may not use (9 atoms): 12 s on 4 vCPUs (Intel Xeon).", "r²SCAN+rVV10 single point (9 atoms, 48 k-points, spin-polarised): 54 s on 4 vCPUs (Intel Xeon).", "r²SCAN+rVV10 single point, 7 runs (spin-polarised): from 15 s (9 atoms, 144 k-points, light settings) to 47 s (9 atoms, 432 k-points) on 16 vCPUs (AMD EPYC), summing to 2.8 min.", "r²SCAN+rVV10 relaxation (9 atoms, 160 k-points, spin-polarised, 7 steps): 1.9 min on 16 vCPUs (AMD EPYC).", "r²SCAN+rVV10 single point (9 atoms, 144 k-points, light settings): 9 s on 4 vCPUs (AMD EPYC).", "r²SCAN+rVV10 single point, 4 runs (spin-polarised): from 14 s (18 atoms, 72 k-points, light settings) to 33 s (36 atoms, 48 k-points, light settings) on 16 vCPUs (AMD EPYC), summing to 91 s.", "r²SCAN+rVV10 relaxation (18 atoms, 48 k-points, spin-polarised, 5 steps): 19 s on 16 vCPUs (AMD EPYC).", "r²SCAN+rVV10 single point with band energies, 4 runs (18 atoms, spin-polarised): from 20 s (36 k-points, bands at 13 k-points) to 43 s (100 k-points, bands at 162 k-points) on 16 vCPUs, summing to 2.0 min.", "r²SCAN+rVV10+SOC single point with band energies, 2 runs (18 atoms, 36 k-points): 36 s (bands at 13 k-points) and 52 s (with a search for the band edges over many further k-points) on 16 vCPUs (AMD EPYC).", "Together these used 2.7 vCPU-hours."]}}